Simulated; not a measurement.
{"formula": "V6CrGa", "space_group": "Amm2", "property": "magnetocrystalline anisotropy and orbital moments", "method": {"name": "r²SCAN with spin–orbit coupling, in the projected form, by second variation, summed by tetrahedra, without the spins' canting", "program": "dft", "known_error": "On 20 ferromagnetic metals in our tests, given their measured structures and orders, it had the measured easy direction for 16 and the anisotropy constant within a factor of two for 10, but another order can reverse its sign. r²SCAN has no unique form for spins that can tilt. On 60 random magnets with small cells, in the DFT code but with smearing, older PAW data and coarser k-meshes, the spin–orbit part in its multicollinear form, which we trust less, differed from the projected form's by a median of 21%, and had the other sign for 6."}, "notes": ["The anisotropy is for 0 K, and includes the dipolar energy. We haven't tested the orbital moments against measurements.", "The remaining notes are on the crystal's structure and ground state.", "r²SCAN puts the magnetic metals Cr, Fe and Co too low in energy beside many of their compounds, so one that has been made can seem unstable, most of all where that element is among its competing phases."], "caution": "The crystal's structure or ground state is in some doubt; see the notes after the results.", "values": {"anisotropy_constant_MJ_per_m3": 0.02, "anisotropy_energy_meV_per_magnetic_atom": 0.0033, "easy_axis": "c", "hard_axis": "a", "direction_is_clear_of_the_k_point_error": true, "orbital_moments_μB": {"spins along c": {"V1": -0.011, "V4": -0.01, "Cr": -0.008}, "spins along b": {"V1": -0.009, "V4": -0.01, "Cr": -0.007}}}, "structure": {"cell": {"a": 4.146, "b": 5.97, "c": 8.508}, "sites": [["V", "2a", 0, 0, 0], ["V", "2b", 0.5, 0, 0.2548], ["V", "4d", 0, 0.2298, 0.2562], ["V", "4e", 0.5, 0.2446, 0.5051], ["Cr", "2a", 0, 0, 0.512], ["Ga", "2b", 0.5, 0, 0.7578]], "relaxed_in": "r²SCAN", "starting_structure": "a calculated one from the Alexandria database"}, "ground_state": {"method": "r²SCAN", "program": "dft", "energy_above_hull_meV_per_atom": 69, "magnetic_order": "antiferromagnetic", "kind_of_order_is_decided_in_this_method": false}, "notes_on_the_results": {"notes": ["In the calculated order, spins are opposed in all of the Cr–V4 pairs at 2.54 Å and in all of the V1–V4 pairs at 2.57 Å. An element's sites are numbered as they come in the structure. The real crystal's pattern can be another.", "Spin–orbit coupling is added to the collinear state by second variation. In r²SCAN the spin moments within atomic spheres are V1 ±0.59, V2 ±0.05, V3 ±0.05, V4 ±0.68, Cr ±0.85 μB. The magnetic atoms are taken to be those of V1, V4 and Cr.", "The easiest direction is c. Spins along b cost 0.0033 meV per magnetic atom more, and along a, the hardest, 0.0103. The barrier between the first two is K = 0.0204 MJ/m³, to within about 0.0026 from the k-points and how they are summed.", "In meV per magnetic atom, the energy along b less that along c is made of +0.0036 from spin–orbit coupling in second variation with smearing, −0.0006 from removing the smearing and +0.0004 from the dipolar fields between the atoms (without a sample's shape). Half the change in each element's spin–orbit energy is V +0.0018, Cr +0.0014, Ga +0.0005. That splits what two elements cause together equally between them, and would add up to the first part if second order were exact.", "Orbital moments are means over a site's atoms, projected on orthogonalised (Löwdin) atomic orbitals, in second variation, and positive where parallel to the atom's spin.", "The dipolar part is summed over the spin density of the run without spin–orbit coupling. It leaves out each atom's field on itself, taking an atom to be all the points that lie nearest to it.", "In its projected form, r²SCAN sees the spin density only along the direction that is being tested, so a tilt of the spins away from that direction has no exchange field. Symmetry lets the spins cant when they lie along some of these directions. The projected form leaves out the energy of that canting, which can exceed the whole anisotropy, and reverse its sign.", "The finest k-mesh has 2,000 points. The directions' energies are summed on it by tetrahedra, which have no smearing but converge more slowly with the k-mesh. The density, the spin and orbital moments and the elements' shares have a Gaussian smearing of 0.1 eV. The PAW data and the cutoff, of 528 eV, are the defaults of the DFT code.", "The remaining notes are on the crystal's structure and ground state.", "Another structure of this formula, one from OQMD in space group Pm-3, lies 36 meV per atom below the crystal.", "The magnetic order is undecided, since the lowest states are too close to rank with confidence. DFT often gives a metal weak moments that the real one lacks, so this one's may not be real."]}, "run_times": {"this_property": ["r²SCAN single point (16 atoms, 250 k-points, spin-polarised): 68 s on 8 vCPUs (Intel Xeon).", "NumPy and SciPy, dipolar sum over the spin density: 6 s on 8 vCPUs (Intel Xeon).", "r²SCAN single point with force-theorem magnetic anisotropy, continued from the converged state (16 atoms, 250 k-points, 2,000-point k-mesh for the non-self-consistent bands, spin-polarised): 16 min on 8 vCPUs (Intel Xeon).", "Together these used 2.3 vCPU-hours."]}}